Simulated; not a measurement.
{"formula": "Tl2ReI4Cl2", "space_group": "C2/m", "property": "band gap", "method": {"name": "HSE06, without phonons or spin–orbit coupling", "program": "dft", "known_error": "In our one test on a magnet of a 4d or 5d metal HSE06's gap was about 2 eV wider than the measured one, and in 44 magnetic insulators of 3d metals it missed by 0.7 eV on average."}, "notes": ["Whether the gap is direct is judged in the zone of the magnetic cell, which is twice as large as the crystal's primitive cell and folds its bands.", "Spin–orbit coupling, which is left out, may change this gap.", "The remaining notes are on the crystal's structure and ground state.", "The magnetic orders were compared without spin–orbit coupling, which is strong on Re, and can change which is lowest.", "r²SCAN+rVV10 can choose the wrong magnetic order, or give one to a crystal that really has none."], "structure": {"cell": {"a": 12.47, "b": 7.812, "c": 6.295, "beta": 101.03}, "sites": [["Tl", "4i", 0.3497, 0, 0.1736], ["Re", "2a", 0, 0, 0], ["I", "8j", 0.1102, 0.2464, 0.2623], ["Cl", "4i", 0.1394, 0, 0.7977]], "relaxed_in": "r²SCAN+rVV10", "starting_structure": "a calculated one from the Alexandria database"}, "values": {"band_gap_eV": 1.9, "gap_type": "indirect", "least_direct_gap_eV": 2.07, "band_gap_with_spin_orbit_eV": null}, "ground_state": {"method": "r²SCAN+rVV10", "program": "dft", "energy_above_hull_meV_per_atom": 28, "band_gap_eV": 1.21, "band_gap_with_spin_orbit_eV": 1.1, "magnetic_order": "antiferromagnetic"}, "notes_on_the_results": {"notes": ["HSE06 with spin–orbit coupling isn't set up here for magnets. The change that the coupling makes in r²SCAN+rVV10 would leave a gap of 1.78 eV, but what it does to this partly filled shell there needn't hold in HSE06."]}, "run_times": {"this_property": ["HSE06 single point with band energies (18 atoms, 16 k-points, bands at 5 k-points, spin-polarised): 52 s on 32 vCPUs (Intel Xeon)."]}}